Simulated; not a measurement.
{"formula": "ZrTaNb", "space_group": "Imma", "property": "plasma frequency and Fermi velocity", "method": {"name": "r²SCAN", "program": "The DFT code and BoltzTraP2 26.3.1", "known_error": "In our tests on 28 metals, its plasma frequencies missed the measured ones by 13% in the median and were mostly too high, most of all in the magnets Fe and FeSn, at 1.7 and 2.6 times the measured."}, "notes": ["BoltzTraP2 interpolated the bands from 15625 irreducible k-points. The sums over the Fermi surface are at 300 K, without spin–orbit coupling. The plasma frequency is Drude's, unscreened. All electrons are taken to have one mean free path λ, which isn't calculated. Correlations that make electrons heavier are left out."], "structure": {"cell": {"a": 5.371, "b": 5.695, "c": 7.913}, "sites": [["Zr", "4e", 0, 0.25, 0.6255], ["Ta", "4a", 0, 0, 0], ["Nb", "4c", 0.25, 0.25, 0.25]], "relaxed_in": "r²SCAN", "starting_structure": "a calculated one from the Alexandria database"}, "values": {"plasma_frequency_eV": 3.86, "rms_fermi_velocity_1e5_m_per_s": 2.54, "resistivity_times_mean_free_path_1e-16_ohm_m2": 9.07, "lowest_plasma_frequency_eV": 3.37, "highest_plasma_frequency_eV": 4.24, "resistivity_times_mean_free_path_along_best_axis_1e-16_ohm_m2": 7.52, "resistivity_times_mean_free_path_along_worst_axis_1e-16_ohm_m2": 11.5}, "ground_state": {"method": "r²SCAN", "program": "dft", "energy_above_hull_meV_per_atom": 70, "magnetic_order": "none"}, "notes_on_the_results": {"notes": ["The plasma frequency is 4.24 eV along a, 3.93 along b and 3.37 along c, with a root mean square of 3.86. On their own k-mesh, these sums have 1.78 states per eV and atom at the Fermi level.", "The resistivity times λ is 7.52 × 10⁻¹⁶ Ω m² along a, 9.04 along b and 11.5 along c, with a harmonic mean of 9.07."]}, "run_times": {"this_property": ["r²SCAN single point with band energies (6 atoms, 384 k-points, bands at 102 k-points): 12 s on 4 vCPUs (Intel Xeon).", "r²SCAN single point with band energies, 19 runs (6 atoms, 384 k-points): from 5 s (bands at 320 k-points) to 65 s (bands at 1,953 k-points) on 16 vCPUs, summing to 6.3 min.", "BoltzTraP2, band interpolation and Boltzmann transport, 4 runs (6 atoms, 8 bands): from 6 s (280 irreducible k-points) to 31 s (1,963 irreducible k-points) on 4 vCPUs (AMD EPYC), summing to 53 s.", "BoltzTraP2, band interpolation and Boltzmann transport, 2 runs (6 atoms, 8 bands): 1.7 min (5,373 irreducible k-points) and 17 min (15,625 irreducible k-points) on 32 vCPUs.", "Together these used 12 vCPU-hours."]}}